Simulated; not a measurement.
{"formula": "AgVWO6", "space_group": "P-31c", "property": "relaxed structure and formation energy", "method": {"name": "r²SCAN", "program": "dft", "known_error": "On oxides and halides in our tests, it missed measured formation enthalpies by 0.07 eV per atom and volumes by 1% on average. Its competing phases and elements may have used any of our builds. Put on one zero, their energies agreed within 0.13 meV per atom in nine of ten, but about one magnetic run in fifty ended in another state."}, "notes": ["A learned potential took the relaxation's first steps, and DFT finished it. No distortion of lower symmetry was looked for, except any that an order of spins or orbitals brings, so the crystal may be unstable against one.", "The values with spin–orbit coupling rest on a further run, with no atom moved. All the others leave it out.", "The hull is built from a list of measured and predicted phases of these elements, in the same method. Most of those were relaxed by a learned potential and then loosely by DFT, which in a few left the potential's cell as it was.", "In our tests the cohesive energies of 22 transition metals missed by 0.4 eV per atom on average, and a compound carries its elements' errors in proportion.", "The formation energy is relative to fcc Ag, bcc V, bcc W and O₂ molecules.", "Our list of phases has no other structure of this formula, so none was compared.", "r²SCAN puts Cu's and Ag's filled d levels too high, so such a compound's gap is typically 0.8 to 1.5 eV too narrow, and can close."], "caution": "Some of these results are doubtful; see the notes after them.", "structure": {"cell": {"a": 5.041, "c": 9.904}, "sites": [["Ag", "2b", 0, 0, 0], ["V", "2c", "1/3", "2/3", 0.25], ["W", "2d", "2/3", "1/3", 0.25], ["O", "12i", 0.0057, 0.3834, 0.1431]], "relaxed_in": "r²SCAN", "before_relaxation": {"source": "a calculated one from the Alexandria database", "space_group": "P-31c", "cell": {"a": 5.138, "c": 10.239}, "sites": [["Ag", "2b", 0, 0, 0], ["V", "2c", "1/3", "2/3", 0.25], ["W", "2d", "2/3", "1/3", 0.25], ["O", "12i", 0.0061, 0.3821, 0.1452]]}}, "values": {"formation_energy_eV_per_atom": -1.964, "energy_above_hull_meV_per_atom": 94, "cohesive_energy_eV_per_atom": 5.58, "band_gap_eV": 0.68, "gap_is_direct": false, "least_direct_gap_eV": 0.85, "density_g_per_cm3": 6.68, "volume_Å3_per_atom": 12.11, "magnetic_order": "none", "formation_energy_with_spin_orbit_eV_per_atom": -1.957, "band_gap_with_spin_orbit_eV": 0.65, "least_direct_gap_with_spin_orbit_eV": 0.82, "dimensions_of_bonding": 3, "is_polar": false, "nearest_neighbours_Å": {"V–O": 1.88, "W–O": 1.92, "Ag–O": 2.38}, "neighbours": {"Ag": "6 O at 2.38 Å [AgO₆ octahedron]", "V": "6 O at 1.88 Å [VO₆ octahedron, angles 81 to 98°]", "W": "6 O at 1.92 Å [WO₆ octahedron, angles 79 to 98°]", "O": "1 V at 1.88 Å, 1 W at 1.92 Å (V–O–W 100°) and 1 Ag at 2.38 Å"}, "shortest_distances_of_other_pairs_Å": {"V–W": 2.91, "Ag–V": 3.82, "Ag–W": 3.82}, "lowest_mixture_of_other_formulas": [{"formula": "AgVO3", "space_group": "Cm", "share_of_atoms": 0.556, "formation_energy_eV_per_atom": -1.854, "structure_is_from": "the Materials Project"}, {"formula": "WO3", "space_group": "Pbcn", "share_of_atoms": 0.444, "formation_energy_eV_per_atom": -2.313, "structure_is_from": "the Materials Project"}], "energy_above_that_mixture_meV_per_atom": 94}, "notes_on_the_results": {"notes": ["With a gap as narrow as this crystal's, r²SCAN can put the wrong valley lowest, as it does in Ge.", "Through its 6 O, Ag shares corners with 6 V and 6 W. Through its 6 O, V shares edges with 3 W, and corners with 6 Ag. Through its 6 O, W shares edges with 3 V, and corners with 6 Ag.", "No lower state came from starting with parallel or opposed spins.", "The band gap is indirect, from M to a point near k = (0.33, 0.33, 0.48). The least direct gap lies at a point near k = (0.41, 0.19, 0.16). Here k is in the reciprocal axes of the conventional cell."]}, "run_times": {"relaxation_and_ground_state": ["The learned potential PET-OMat, first guess at the structure, which DFT may not use (18 atoms): 10 s on 4 vCPUs (AMD EPYC).", "r²SCAN single point, 6 runs (18 atoms): from 8 s (75 k-points, light settings) to 16 s (256 k-points) on 4 vCPUs (AMD EPYC), summing to 74 s.", "r²SCAN relaxation (18 atoms, 108 k-points, 7 steps): 9 s on 16 vCPUs (AMD EPYC).", "r²SCAN single point with band energies (18 atoms, 144 k-points, bands at 73 k-points): 10 s on 16 vCPUs (AMD EPYC).", "r²SCAN single point with band energies, 2 runs (18 atoms, 144 k-points): 18 s (bands at 30 k-points) and 21 s (bands at 25 k-points) on 4 vCPUs (AMD EPYC).", "r²SCAN+SOC single point with band energies (18 atoms, 75 k-points, bands at 12 k-points): 12 s on 16 vCPUs (AMD EPYC).", "Together these used 16 vCPU-minutes."]}}